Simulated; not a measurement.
{"formula": "CsPdNpSe3", "space_group": "Cmcm", "property": "plasma frequency and Fermi velocity", "method": {"name": "r²SCAN+rVV10", "program": "The DFT code and BoltzTraP2 26.3.1", "known_error": "In our tests on 28 metals, its plasma frequencies missed the measured ones by 13% in the median and were mostly too high, most of all in the magnets Fe and FeSn, at 1.7 and 2.6 times the measured."}, "notes": ["BoltzTraP2 interpolated the bands from 327 irreducible k-points. The sums over the Fermi surface are at 300 K, without spin–orbit coupling. The plasma frequency is Drude's, unscreened. All electrons are taken to have one mean free path λ, which isn't calculated. Correlations that make electrons heavier are left out.", "In reality an actinide's 5f bands are much changed by spin–orbit coupling and by correlation, which are left out, so these figures are only a rough guide wherever those bands reach the Fermi level.", "These are the figures of the magnetic order that is given, and can change much with that order.", "The remaining notes are on the crystal's structure and ground state.", "A partly filled 5f shell has several states in r²SCAN, and a calculation can end in one that is up to 0.1 eV per atom above the lowest, with another gap and another ranking of the magnetic orders.", "The ground state's moments on neptunium are the spins alone, without the orbital moments that spin–orbit coupling brings. The real moments on neptunium, and their order, may be quite different, or they may vanish.", "r²SCAN puts the filled 5f levels of neptunium too high and the empty ones too low, which can close a gap, and then makes its magnetic order unreliable.", "r²SCAN+rVV10 can give a metal moments that are too large, or that the real one lacks, and can choose the wrong order."], "caution": "The crystal's structure or ground state is in some doubt; see the notes after the results.", "values": {"plasma_frequency_eV": 1.58, "rms_fermi_velocity_1e5_m_per_s": 2.61, "resistivity_times_mean_free_path_1e-16_ohm_m2": 55.4, "lowest_plasma_frequency_eV": 0.28, "highest_plasma_frequency_eV": 2.05, "resistivity_times_mean_free_path_along_best_axis_1e-16_ohm_m2": 33.9, "resistivity_times_mean_free_path_along_worst_axis_1e-16_ohm_m2": 944, "spin_polarisation_of_current_percent": 34}, "structure": {"cell": {"a": 4.065, "b": 15.798, "c": 10.707}, "sites": [["Cs", "4c", 0, 0.2573, 0.25], ["Pd", "4c", 0, 0.5399, 0.25], ["Np", "4a", 0, 0, 0], ["Se", "4c", 0, 0.9459, 0.25], ["Se", "8f", 0, 0.3776, 0.5473]], "relaxed_in": "r²SCAN+rVV10", "starting_structure": "a calculated one from the Alexandria database"}, "ground_state": {"method": "r²SCAN+rVV10", "program": "dft", "energy_above_hull_meV_per_atom": 36, "magnetic_order": "ferrimagnetic", "kind_of_order_is_decided_in_this_method": false}, "notes_on_the_results": {"notes": ["The plasma frequency is 2.05 eV along a, 1.80 along c and 0.28 along b, with a root mean square of 1.58.", "The resistivity times λ is 33.9 × 10⁻¹⁶ Ω m² along a, 42.4 along c and 944 along b, with a harmonic mean of 55.4.", "The mean plasma frequency is 1.30 eV for the majority spin and 0.91 eV for the minority spin, which add in squares. In these sums the two spins have 0.26 and 0.14 states per eV and atom, with root-mean-square velocities of 2.64 and 2.53 × 10⁵ m/s. With one relaxation time, the current's spin polarisation is 34%, in favour of the majority spin.", "The remaining notes are on the crystal's structure and ground state.", "The magnetic order is undecided, since the lowest states are too close to rank with confidence.", "The magnetic order is in doubt, since the runs that ranked the orders may have filled the orbitals differently."]}, "run_times": {"this_property": ["r²SCAN+rVV10 single point with band energies, 5 runs (12 atoms, 288 k-points, spin-polarised): from 8.7 min to 16 min (both of those: bands at 320 k-points) on 16 vCPUs (Intel Xeon), summing to 63 min.", "BoltzTraP2, band interpolation and Boltzmann transport, 3 runs (12 atoms): from 3 s (12 bands, 54 irreducible k-points) to 4 s (13 bands, 327 irreducible k-points) on 4 vCPUs (Intel Xeon), summing to 10 s.", "Together these used 17 vCPU-hours."]}}